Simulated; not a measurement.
{"material": "amorphous Dy₀.₈Al₀.₂O₁.₀₉N₀.₂₇ on InGaAs₂", "family": "amorphous insulators on silicon, germanium and other cubic channels", "design": {"channel": "InGaAs2", "host": "Dy", "guest": "Al", "share": 0.2, "nitrogen": 0.2}, "what": "one periodic stack of amorphous Dy₀.₈Al₀.₂O₁.₀₉N₀.₂₇ and InGaAs₂(001), with two interfaces", "formula": "Al12Dy48Ga24In24As40N18O75", "method": "A stack is periodic, with two abrupt interfaces on InGaAs₂(001), and has no native oxide, interlayer, hydrogen or fixed charge. Both of the channel's faces end in Ga and In. The insulator has just enough extra anions to take the electrons of the faces' cut bonds. The channel is an unstrained, ordered cell of eight atoms, and not a random alloy. The insulator was melted and quenched between the faces by the learned potential PET-MAD, with every mass set to 25 u, under restraints that keep the channel whole, its back bonds free of anions, the anions apart and the film unpolarised. Then r²SCAN relaxed it for up to about eight steps at one k-point, with the channel's inner planes held, and lined up the two sides by the potentials at their atoms. The insulator's edges are medians over 6 cells of the glass alone, which PET-MAD quenched and r²SCAN relaxed. They are from PBE0 with 1/ε∞ of exact exchange, in one snapshot of PET-MAD's zero-point and 300 K vibrations. The channel's edges are HSE06's at r²SCAN's lattice, with the valence edge raised as spin–orbit coupling raises r²SCAN's. The code is our DFT code, but for the channel's lattice and spin–orbit shift and the glass's ε∞, which are VASP's.", "check_against_measurements": {"summary": "This method failed its check, against internal photoemission from one group on 12 channels and photoemission from seven groups on silicon. Between channels, a change in the insulator's conduction edge over the channel's valence edge was 0.68 eV off (root mean square), where 0.5 was allowed and predicting no change gives 0.70. A change of insulator was 0.69 eV off for electrons, against 0.64, and 0.87 for holes, against 0.92. Without silica, both were about twice as far off as predicting no change. Against internal photoemission, the conduction edges of insulators other than silica lay 0.5 eV too low on silicon, on average, and 0.5 eV too high on germanium. Barriers for holes were 0.7 eV too high on average, and Al₂O₃'s and HfO₂'s on silicon 0.9 to 2.3 eV too high. Nine of the alloy channels weren't compared, SiGe among them. The channel's gap, which the barrier for electrons subtracts, is unchecked, as are the density, the permittivity and the bonds.", "properties": {}}, "known_limit": "Where our DFT code holds a lanthanide's 4f shell in the core, it uses pslibrary's PAW files with an added f projector. That projector was set by agreement with VASP, so a repeat in VASP isn't wholly independent.", "caveats": ["The potential feels no long-range field, and it sets where the ions near the interface end up, and so the interface's dipole. Melting eight pairs again in r²SCAN moved their mean barriers by up to 0.7 eV, and the standard errors leave that out.", "A stack has a gap if r²SCAN gives it over 0.3 eV at its one k-point. The others are averaged in, and the mean is unsound if they are the majority.", "The learned potential treated Dy as Y. DFT has Dy with its 4f shell in the core, so the edges leave out any 4f levels.", "By our own rule, a cell is partly crystallised if its cations' strongest Bragg peak is over half a perfect crystal's. Glassy ones have 0.15 to 0.4 of it, and some lie between.", "The hybrid's gaps of these glasses can miss those of real films by about 2 eV either way. Silica's is 9.9 eV against a measured 8.9 (Afanas'ev and Stesmans, 2000)."], "this_stack": {"electron_barrier_ev": 2.279, "hole_barrier_ev": 1.254, "r2scan_gap_at_one_k_point_ev": 1.327}, "mean_of_all_stacks": {"electron_barrier_ev": 2.223, "hole_barrier_ev": 1.313, "percent_with_a_gap": 100.0}, "partly_crystallised": false, "strongest_bragg_peak_of_the_cations": 0.225, "mean_atom_of_the_channel_faces": {"bonds_to_insulator_anions": 1.938, "bonds_to_insulator_cations": 0.0, "bonds_along_the_face": 0.0, "share_with_under_four_bonds": 0.125}, "largest_force_left_ev_angstrom": 0.349, "quench_ps": 13.8, "structure_from_learned_potential": {"lattice_angstrom": [[11.782, 0.0, 0.0], [0.0, 11.782, 0.0], [0.0, 0.0, 34.015]], "sites_fractional": [["Ga", 0.0227, 0.0389, 0.4377], ["In", 0.2154, 0.2375, 0.4282], ["Ga", 0.9708, 0.5022, 0.4347], ["In", 0.3058, 0.7744, 0.4401], ["Ga", 0.5058, 0.9999, 0.4367], ["In", 0.7062, 0.2083, 0.4323], ["Ga", 0.5073, 0.5019, 0.4282], ["In", 0.6966, 0.7269, 0.4355], ["As", 0.0981, 0.3837, 0.3889], ["As", 0.3815, 0.1287, 0.393], ["As", 0.1297, 0.8802, 0.4003], ["As", 0.3852, 0.6279, 0.388], ["As", 0.62, 0.3697, 0.3886], ["As", 0.884, 0.1278, 0.3903], ["As", 0.6091, 0.8772, 0.3877], ["As", 0.878, 0.6462, 0.395], ["Ga", 0.9956, 0.2495, 0.3453], ["In", 0.2499, 0.9986, 0.3483], ["Ga", 0.0067, 0.7588, 0.35], ["In", 0.2471, 0.5004, 0.3466], ["Ga", 0.4974, 0.2505, 0.3465], ["In", 0.7524, 0.9986, 0.3463], ["Ga", 0.4991, 0.7505, 0.3446], ["In", 0.7574, 0.5052, 0.3479], ["As", 0.1151, 0.125, 0.3031], ["As", 0.385, 0.375, 0.3031], ["As", 0.1151, 0.625, 0.3031], ["As", 0.385, 0.875, 0.3031], ["As", 0.6151, 0.125, 0.3031], ["As", 0.885, 0.375, 0.3031], ["As", 0.6151, 0.625, 0.3031], ["As", 0.885, 0.875, 0.3031], ["Ga", 0.0, 0.0, 0.2598], ["In", 0.25, 0.25, 0.2598], ["Ga", 0.0, 0.5, 0.2598], ["In", 0.25, 0.75, 0.2598], ["Ga", 0.5, 0.0, 0.2598], ["In", 0.75, 0.25, 0.2598], ["Ga", 0.5, 0.5, 0.2598], ["In", 0.75, 0.75, 0.2598], ["As", 0.1151, 0.375, 0.2165], ["As", 0.385, 0.125, 0.2165], ["As", 0.1151, 0.875, 0.2165], ["As", 0.385, 0.625, 0.2165], ["As", 0.6151, 0.375, 0.2165], ["As", 0.885, 0.125, 0.2165], ["As", 0.6151, 0.875, 0.2165], ["As", 0.885, 0.625, 0.2165], ["Ga", 0.0, 0.25, 0.1732], ["In", 0.25, 0.0, 0.1732], ["Ga", 0.0, 0.75, 0.1732], ["In", 0.25, 0.5, 0.1732], ["Ga", 0.5, 0.25, 0.1732], ["In", 0.75, 0.0, 0.1732], ["Ga", 0.5, 0.75, 0.1732], ["In", 0.75, 0.5, 0.1732], ["As", 0.1151, 0.125, 0.1299], ["As", 0.385, 0.375, 0.1299], ["As", 0.1151, 0.625, 0.1299], ["As", 0.385, 0.875, 0.1299], ["As", 0.6151, 0.125, 0.1299], ["As", 0.885, 0.375, 0.1299], ["As", 0.6151, 0.625, 0.1299], ["As", 0.885, 0.875, 0.1299], ["Ga", 0.9958, 0.0065, 0.0872], ["In", 0.2498, 0.2554, 0.0861], ["Ga", 0.9982, 0.5012, 0.0879], ["In", 0.256, 0.7491, 0.085], ["Ga", 0.4988, 0.0022, 0.0854], ["In", 0.7467, 0.2516, 0.0865], ["Ga", 0.4958, 0.5036, 0.0863], ["In", 0.7426, 0.7541, 0.0859], ["As", 0.1119, 0.3812, 0.0439], ["As", 0.3899, 0.1451, 0.0368], ["As", 0.1324, 0.9022, 0.0448], ["As", 0.3782, 0.612, 0.0371], ["As", 0.6262, 0.3945, 0.0432], ["As", 0.8785, 0.1285, 0.0422], ["As", 0.5947, 0.8676, 0.041], ["As", 0.8868, 0.6285, 0.0469], ["Ga", 0.9811, 0.2826, 0.999], ["In", 0.2037, 0.08, 0.9992], ["Ga", 0.0139, 0.7574, 0.0115], ["In", 0.1983, 0.528, 0.9944], ["Ga", 0.5237, 0.275, 0.9988], ["In", 0.7662, 0.9639, 0.0085], ["Ga", 0.5124, 0.7112, 0.9923], ["In", 0.7685, 0.5078, 0.9956], ["O", 0.7701, 0.7294, 0.7448], ["Dy", 0.6653, 0.3899, 0.809], ["Dy", 0.272, 0.2241, 0.8429], ["N", 0.2097, 0.3857, 0.6561], ["O", 0.8457, 0.4036, 0.7885], ["O", 0.6515, 0.2263, 0.7732], ["Dy", 0.4185, 0.1084, 0.9224], ["Dy", 0.9229, 0.0524, 0.5913], ["O", 0.5101, 0.0867, 0.7151], ["O", 0.4841, 0.6214, 0.5532], ["O", 0.1565, 0.6252, 0.6231], ["O", 0.963, 0.1882, 0.546], ["O", 0.3431, 0.6098, 0.8229], ["Dy", 0.9826, 0.7019, 0.6178], ["Dy", 0.9804, 0.1492, 0.8537], ["Dy", 0.7133, 0.0102, 0.8842], ["Dy", 0.8788, 0.2615, 0.7453], ["Dy", 0.6309, 0.4535, 0.6901], ["Dy", 0.9487, 0.6718, 0.7371], ["O", 0.8984, 0.2838, 0.6187], ["O", 0.8911, 0.69, 0.8109], ["O", 0.4483, 0.8071, 0.8642], ["O", 0.9655, 0.5039, 0.6318], ["O", 0.8107, 0.3739, 0.6928], ["Dy", 0.4116, 0.1586, 0.6621], ["Dy", 0.1972, 0.7112, 0.788], ["O", 0.1278, 0.8203, 0.8315], ["Dy", 0.1989, 0.1014, 0.7602], ["Dy", 0.2774, 0.3347, 0.5892], ["O", 0.3232, 0.7113, 0.7407], ["O", 0.0116, 0.4673, 0.8786], ["O", 0.6038, 0.0477, 0.8322], ["O", 0.7193, 0.4783, 0.6292], ["O", 0.7746, 0.7453, 0.6063], ["Dy", 0.943, 0.2954, 0.4866], ["O", 0.8168, 0.0649, 0.7228], ["O", 0.6576, 0.6635, 0.9842], ["Al", 0.6419, 0.7623, 0.7213], ["O", 0.0202, 0.6946, 0.5539], ["Dy", 0.1477, 0.4294, 0.7396], ["O", 0.8896, 0.7671, 0.6748], ["Dy", 0.4004, 0.5175, 0.5095], ["Dy", 0.7163, 0.7512, 0.8059], ["O", 0.9076, 0.417, 0.54], ["Dy", 0.2047, 0.7256, 0.6877], ["Dy", 0.0788, 0.5228, 0.5386], ["O", 0.5711, 0.3946, 0.5202], ["O", 0.6009, 0.839, 0.5625], ["Dy", 0.971, 0.9371, 0.6871], ["O", 0.4039, 0.2629, 0.8867], ["O", 0.3406, 0.6835, 0.4914], ["O", 0.4115, 0.3972, 0.4582], ["Dy", 0.4529, 0.5694, 0.7633], ["O", 0.6879, 0.8352, 0.4857], ["O", 0.3319, 0.9603, 0.7762], ["Dy", 0.732, 0.0608, 0.7851], ["Dy", 0.2532, 0.8163, 0.9642], ["N", 0.5559, 0.2659, 0.9469], ["Dy", 0.9536, 0.821, 0.8552], ["Dy", 0.4786, 0.2556, 0.4942], ["Dy", 0.4784, 0.2762, 0.751], ["O", 0.3444, 0.0548, 0.8657], ["Dy", 0.4518, 0.9579, 0.8261], ["O", 0.3262, 0.2439, 0.5325], ["O", 0.2712, 0.5072, 0.5574], ["Al", 0.7463, 0.8006, 0.5548], ["Al", 0.3759, 0.4708, 0.8422], ["N", 0.0954, 0.9899, 0.5615], ["N", 0.5579, 0.6346, 0.7099], ["O", 0.3782, 0.8189, 0.6732], ["O", 0.9371, 0.9542, 0.4725], ["O", 0.2692, 0.003, 0.9476], ["O", 0.0873, 0.57, 0.697], ["O", 0.0974, 0.8382, 0.648], ["N", 0.589, 0.5997, 0.4646], ["O", 0.6572, 0.7711, 0.8979], ["Dy", 0.6388, 0.5709, 0.8884], ["O", 0.3312, 0.4525, 0.733], ["Dy", 0.4313, 0.9143, 0.727], ["O", 0.0385, 0.0613, 0.6444], ["O", 0.4495, 0.5016, 0.8891], ["N", 0.11, 0.6763, 0.9773], ["O", 0.7927, 0.9089, 0.8331], ["N", 0.4333, 0.7533, 0.9459], ["Dy", 0.7854, 0.7588, 0.9452], ["O", 0.5858, 0.4355, 0.7503], ["O", 0.541, 0.9797, 0.9124], ["O", 0.926, 0.717, 0.9065], ["Al", 0.9579, 0.3154, 0.5735], ["N", 0.8337, 0.1531, 0.9021], ["O", 0.5396, 0.0594, 0.6325], ["O", 0.2174, 0.7901, 0.9058], ["N", 0.8916, 0.3837, 0.9705], ["O", 0.7323, 0.6524, 0.5378], ["O", 0.2564, 0.0899, 0.6953], ["O", 0.1426, 0.0937, 0.8223], ["Dy", 0.1516, 0.1504, 0.5325], ["O", 0.9063, 0.8536, 0.9883], ["Dy", 0.3336, 0.659, 0.5949], ["O", 0.8018, 0.1897, 0.4841], ["O", 0.842, 0.4297, 0.4572], ["Dy", 0.1983, 0.9674, 0.6143], ["Dy", 0.64, 0.6076, 0.5922], ["Dy", 0.7184, 0.4956, 0.5016], ["Al", 0.5139, 0.3513, 0.9008], ["Dy", 0.5053, 0.8828, 0.6157], ["O", 0.8774, 0.1547, 0.8004], ["O", 0.3504, 0.5831, 0.6625], ["Dy", 0.9835, 0.5556, 0.9335], ["N", 0.4689, 0.3369, 0.6786], ["O", 0.5093, 0.6924, 0.6258], ["N", 0.5889, 0.1053, 0.4668], ["N", 0.846, 0.9193, 0.5492], ["O", 0.119, 0.2507, 0.8825], ["Dy", 0.7678, 0.0032, 0.4938], ["O", 0.0633, 0.4847, 0.4785], ["Dy", 0.1856, 0.9525, 0.8715], ["O", 0.3175, 0.2208, 0.7796], ["N", 0.6521, 0.3834, 0.878], ["N", 0.1002, 0.1583, 0.4679], ["Dy", 0.5206, 0.7647, 0.5071], ["Al", 0.4579, 0.6852, 0.6744], ["Dy", 0.1269, 0.2085, 0.6692], ["O", 0.824, 0.9666, 0.6424], ["Dy", 0.9507, 0.5189, 0.8209], ["N", 0.6384, 0.8593, 0.6779], ["Dy", 0.9392, 0.0399, 0.9418], ["N", 0.0785, 0.565, 0.7779], ["O", 0.7821, 0.5539, 0.9324], ["O", 0.2434, 0.4172, 0.8542], ["O", 0.7651, 0.9525, 0.9453], ["Al", 0.1092, 0.5042, 0.65], ["O", 0.1074, 0.3393, 0.5686], ["O", 0.4592, 0.4011, 0.8087], ["Al", 0.7686, 0.826, 0.6504], ["O", 0.1649, 0.4666, 0.9362], ["Al", 0.5229, 0.8325, 0.9096], ["O", 0.5753, 0.8413, 0.7642], ["Al", 0.3465, 0.4363, 0.6803], ["Dy", 0.3406, 0.6749, 0.8864], ["Dy", 0.0096, 0.8634, 0.5238], ["O", 0.0623, 0.1598, 0.9759], ["Al", 0.1397, 0.3952, 0.8911], ["O", 0.648, 0.5882, 0.8251], ["Al", 0.8481, 0.4084, 0.6436], ["Dy", 0.759, 0.3073, 0.9255], ["N", 0.0686, 0.2506, 0.7309], ["O", 0.429, 0.8878, 0.4648], ["Dy", 0.6748, 0.0469, 0.6797], ["N", 0.0088, 0.9822, 0.8873], ["O", 0.3333, 0.8459, 0.5924], ["O", 0.0753, 0.8041, 0.7322], ["O", 0.2642, 0.1585, 0.615]]}, "structure_after_r2scan": {"lattice_angstrom": [[11.782, 0.0, 0.0], [0.0, 11.782, 0.0], [0.0, 0.0, 34.015]], "sites_fractional": [["Ga", 0.0315, 0.0306, 0.4369], ["In", 0.2239, 0.2351, 0.4279], ["Ga", 0.9842, 0.4864, 0.4356], ["In", 0.318, 0.7632, 0.4427], ["Ga", 0.5182, 0.9862, 0.4362], ["In", 0.7212, 0.1967, 0.4329], ["Ga", 0.5105, 0.4918, 0.4245], ["In", 0.7021, 0.7187, 0.4328], ["As", 0.1041, 0.3765, 0.3875], ["As", 0.3892, 0.1236, 0.3936], ["As", 0.1372, 0.8732, 0.4003], ["As", 0.3873, 0.6235, 0.3875], ["As", 0.6296, 0.3604, 0.3885], ["As", 0.8917, 0.1206, 0.3893], ["As", 0.6141, 0.8684, 0.3856], ["As", 0.8883, 0.6369, 0.3968], ["Ga", 0.9958, 0.2478, 0.3448], ["In", 0.2519, 0.9986, 0.3489], ["Ga", 0.0081, 0.7568, 0.3506], ["In", 0.2474, 0.4997, 0.3463], ["Ga", 0.4988, 0.249, 0.347], ["In", 0.753, 0.9984, 0.346], ["Ga", 0.4974, 0.7481, 0.344], ["In", 0.7598, 0.5046, 0.3488], ["As", 0.1151, 0.125, 0.3031], ["As", 0.385, 0.375, 0.3031], ["As", 0.1151, 0.625, 0.3031], ["As", 0.385, 0.875, 0.3031], ["As", 0.6151, 0.125, 0.3031], ["As", 0.885, 0.375, 0.3031], ["As", 0.6151, 0.625, 0.3031], ["As", 0.885, 0.875, 0.3031], ["Ga", 0.0, 0.0, 0.2598], ["In", 0.25, 0.25, 0.2598], ["Ga", 0.0, 0.5, 0.2598], ["In", 0.25, 0.75, 0.2598], ["Ga", 0.5, 0.0, 0.2598], ["In", 0.75, 0.25, 0.2598], ["Ga", 0.5, 0.5, 0.2598], ["In", 0.75, 0.75, 0.2598], ["As", 0.1151, 0.375, 0.2165], ["As", 0.385, 0.125, 0.2165], ["As", 0.1151, 0.875, 0.2165], ["As", 0.385, 0.625, 0.2165], ["As", 0.6151, 0.375, 0.2165], ["As", 0.885, 0.125, 0.2165], ["As", 0.6151, 0.875, 0.2165], ["As", 0.885, 0.625, 0.2165], ["Ga", 0.0, 0.25, 0.1732], ["In", 0.25, 0.0, 0.1732], ["Ga", 0.0, 0.75, 0.1732], ["In", 0.25, 0.5, 0.1732], ["Ga", 0.5, 0.25, 0.1732], ["In", 0.75, 0.0, 0.1732], ["Ga", 0.5, 0.75, 0.1732], ["In", 0.75, 0.5, 0.1732], ["As", 0.1151, 0.125, 0.1299], ["As", 0.385, 0.375, 0.1299], ["As", 0.1151, 0.625, 0.1299], ["As", 0.385, 0.875, 0.1299], ["As", 0.6151, 0.125, 0.1299], ["As", 0.885, 0.375, 0.1299], ["As", 0.6151, 0.625, 0.1299], ["As", 0.885, 0.875, 0.1299], ["Ga", 0.9944, 0.007, 0.0871], ["In", 0.2492, 0.2556, 0.0857], ["Ga", 0.9975, 0.4995, 0.0872], ["In", 0.2542, 0.75, 0.0849], ["Ga", 0.4982, 0.0017, 0.0846], ["In", 0.7466, 0.2516, 0.0865], ["Ga", 0.495, 0.5032, 0.0864], ["In", 0.7414, 0.7532, 0.0851], ["As", 0.1037, 0.3716, 0.0432], ["As", 0.3846, 0.1406, 0.0368], ["As", 0.1267, 0.8993, 0.0449], ["As", 0.373, 0.6082, 0.0387], ["As", 0.6217, 0.3903, 0.0434], ["As", 0.8769, 0.1275, 0.0419], ["As", 0.5922, 0.866, 0.04], ["As", 0.8788, 0.6196, 0.0458], ["Ga", 0.9737, 0.2724, 0.9961], ["In", 0.1969, 0.0755, 0.9982], ["Ga", 0.0078, 0.7512, 0.012], ["In", 0.1961, 0.5204, 0.9962], ["Ga", 0.5169, 0.2701, 0.9994], ["In", 0.7644, 0.9645, 0.0071], ["Ga", 0.5016, 0.7062, 0.992], ["In", 0.7581, 0.4956, 0.9933], ["O", 0.8039, 0.7103, 0.7408], ["Dy", 0.6766, 0.3777, 0.8121], ["Dy", 0.2588, 0.2305, 0.8444], ["N", 0.2403, 0.3579, 0.6551], ["O", 0.8576, 0.3763, 0.7915], ["O", 0.6037, 0.2176, 0.7891], ["Dy", 0.417, 0.108, 0.923], ["Dy", 0.9548, 0.0238, 0.5905], ["O", 0.5535, 0.0375, 0.7166], ["O", 0.5124, 0.5958, 0.55], ["O", 0.1831, 0.5857, 0.6151], ["O", 0.9821, 0.1641, 0.5469], ["O", 0.3516, 0.6108, 0.8234], ["Dy", 0.0155, 0.6688, 0.6138], ["Dy", 0.9706, 0.1342, 0.8481], ["Dy", 0.7193, 0.9775, 0.8801], ["Dy", 0.9012, 0.2458, 0.743], ["Dy", 0.6558, 0.425, 0.6912], ["Dy", 0.9761, 0.6364, 0.7321], ["O", 0.9294, 0.2584, 0.6218], ["O", 0.9158, 0.6632, 0.8101], ["O", 0.4215, 0.8083, 0.8663], ["O", 0.9942, 0.4776, 0.6297], ["O", 0.8436, 0.3729, 0.6948], ["Dy", 0.4429, 0.1297, 0.6674], ["Dy", 0.2118, 0.6871, 0.7862], ["O", 0.1534, 0.7956, 0.8315], ["Dy", 0.2138, 0.0953, 0.7612], ["Dy", 0.3106, 0.3011, 0.5885], ["O", 0.3482, 0.7055, 0.742], ["O", 0.0303, 0.5092, 0.879], ["O", 0.6264, 0.978, 0.8224], ["O", 0.7445, 0.4481, 0.6279], ["O", 0.8048, 0.7152, 0.6037], ["Dy", 0.9562, 0.281, 0.4896], ["O", 0.797, 0.1078, 0.7178], ["O", 0.6445, 0.6515, 0.9853], ["Al", 0.6734, 0.7274, 0.7166], ["O", 0.0437, 0.6715, 0.5498], ["Dy", 0.1806, 0.396, 0.7401], ["O", 0.9282, 0.7305, 0.6703], ["Dy", 0.417, 0.5023, 0.5061], ["Dy", 0.7441, 0.7347, 0.8029], ["O", 0.9477, 0.3941, 0.5436], ["Dy", 0.242, 0.694, 0.687], ["Dy", 0.1068, 0.4987, 0.5391], ["O", 0.5807, 0.3768, 0.5133], ["O", 0.6272, 0.8194, 0.562], ["Dy", 0.0227, 0.8917, 0.6817], ["O", 0.4025, 0.2647, 0.8863], ["O", 0.3532, 0.6732, 0.4944], ["O", 0.4155, 0.3848, 0.4539], ["Dy", 0.494, 0.5762, 0.7657], ["O", 0.698, 0.8247, 0.4825], ["O", 0.3571, 0.9634, 0.7775], ["Dy", 0.6975, 0.0755, 0.7739], ["Dy", 0.2432, 0.8137, 0.9654], ["N", 0.5505, 0.2588, 0.9475], ["Dy", 0.977, 0.7846, 0.8616], ["Dy", 0.4863, 0.2383, 0.4887], ["Dy", 0.4675, 0.2966, 0.756], ["O", 0.3364, 0.0662, 0.8667], ["Dy", 0.4522, 0.962, 0.8329], ["O", 0.3445, 0.2144, 0.5298], ["O", 0.3005, 0.4741, 0.5551], ["Al", 0.7712, 0.7765, 0.5545], ["Al", 0.3827, 0.4745, 0.8431], ["N", 0.1195, 0.9642, 0.5578], ["N", 0.5894, 0.6013, 0.7043], ["O", 0.4138, 0.7914, 0.6724], ["O", 0.9495, 0.9414, 0.4712], ["O", 0.2703, 0.9998, 0.9481], ["O", 0.1226, 0.545, 0.6933], ["O", 0.1393, 0.8035, 0.6438], ["N", 0.5922, 0.5914, 0.4611], ["O", 0.6395, 0.7639, 0.9021], ["Dy", 0.6385, 0.5686, 0.8869], ["O", 0.3595, 0.4498, 0.731], ["Dy", 0.4515, 0.8763, 0.7319], ["O", 0.08, 0.027, 0.6415], ["O", 0.454, 0.5019, 0.8902], ["N", 0.1068, 0.6675, 0.9795], ["O", 0.8133, 0.8515, 0.846], ["N", 0.4184, 0.7506, 0.9464], ["Dy", 0.7725, 0.7515, 0.9485], ["O", 0.6088, 0.4226, 0.7522], ["O", 0.532, 0.9771, 0.9033], ["O", 0.9253, 0.7165, 0.9165], ["Al", 0.9897, 0.2884, 0.5764], ["N", 0.8312, 0.1353, 0.8972], ["O", 0.5633, 0.0335, 0.632], ["O", 0.1951, 0.7847, 0.9082], ["N", 0.8822, 0.3722, 0.9674], ["O", 0.751, 0.6334, 0.5341], ["O", 0.2856, 0.0785, 0.6992], ["O", 0.1451, 0.0875, 0.8212], ["Dy", 0.1687, 0.1302, 0.5296], ["O", 0.8985, 0.8488, 0.9903], ["Dy", 0.3623, 0.6308, 0.5917], ["O", 0.8153, 0.1742, 0.4848], ["O", 0.8558, 0.415, 0.4579], ["Dy", 0.2321, 0.9426, 0.6087], ["Dy", 0.6697, 0.5784, 0.5905], ["Dy", 0.7192, 0.4873, 0.495], ["Al", 0.5124, 0.3514, 0.902], ["Dy", 0.5317, 0.8558, 0.6158], ["O", 0.8597, 0.131, 0.796], ["O", 0.3752, 0.5618, 0.6593], ["Dy", 0.9781, 0.5515, 0.9377], ["N", 0.4915, 0.3135, 0.6805], ["O", 0.5361, 0.6636, 0.6215], ["N", 0.6029, 0.0913, 0.465], ["N", 0.8696, 0.896, 0.5482], ["O", 0.0906, 0.2746, 0.8709], ["Dy", 0.7837, 0.987, 0.4946], ["O", 0.0801, 0.4652, 0.4784], ["Dy", 0.19, 0.9429, 0.869], ["O", 0.2925, 0.2514, 0.7791], ["N", 0.6531, 0.3783, 0.8799], ["N", 0.1087, 0.1502, 0.4665], ["Dy", 0.5368, 0.7514, 0.508], ["Al", 0.4904, 0.657, 0.6702], ["Dy", 0.1567, 0.1808, 0.6676], ["O", 0.8653, 0.934, 0.6433], ["Dy", 0.973, 0.4947, 0.8186], ["N", 0.6735, 0.8245, 0.6738], ["Dy", 0.9377, 0.0265, 0.9373], ["N", 0.0991, 0.5328, 0.7739], ["O", 0.7777, 0.5559, 0.9327], ["O", 0.25, 0.4255, 0.8571], ["O", 0.7597, 0.947, 0.9444], ["Al", 0.1392, 0.4745, 0.6475], ["O", 0.1402, 0.2997, 0.5698], ["O", 0.4662, 0.4137, 0.8078], ["Al", 0.8055, 0.7941, 0.6482], ["O", 0.1618, 0.4545, 0.9387], ["Al", 0.507, 0.8284, 0.9096], ["O", 0.5891, 0.7746, 0.7593], ["Al", 0.373, 0.4173, 0.679], ["Dy", 0.3198, 0.6717, 0.8865], ["Dy", 0.028, 0.8404, 0.5202], ["O", 0.0559, 0.1505, 0.9721], ["Al", 0.1369, 0.4072, 0.8905], ["O", 0.6529, 0.5821, 0.8226], ["Al", 0.8758, 0.387, 0.6441], ["Dy", 0.7513, 0.2832, 0.9249], ["N", 0.0877, 0.2229, 0.7279], ["O", 0.4421, 0.8755, 0.465], ["Dy", 0.7014, 0.0152, 0.6748], ["N", 0.0142, 0.9703, 0.8834], ["O", 0.3645, 0.8177, 0.5892], ["O", 0.1039, 0.7713, 0.7283], ["O", 0.3024, 0.1271, 0.6172]]}, "definitions": "The barrier for holes is the channel's valence edge less the insulator's, and that for electrons is the insulator's conduction edge less the channel's. By our own rule, the glass's valence edge passes over one filled level for every 20 anions, which in oxides usually puts it 0.2 to 0.7 eV under the highest, and with nitrogen can put it further. Its conduction edge passes over up to as many empty levels that are spread over fewer than ten atoms.", "run_times": ["r²SCAN and HSE06 on the channel's crystal in our DFT code (8 atoms): 279 s on 16 vCPUs (AMD EPYC).", "melt, quench and vibrations of the glass with PET-MAD, 6 runs (104 atoms): 2,412 to 2,528 s each on 4 vCPUs (AMD EPYC).", "r²SCAN relaxation of the glass in our DFT code, 6 runs (104 atoms): 136 to 326 s each on 16 vCPUs (AMD EPYC, Intel Xeon).", "levels of the glass in our DFT code, once with HSE06 and twice with dielectric-dependent PBE0, 6 runs (104 atoms): 237 to 625 s each on 16 vCPUs (AMD EPYC, Intel Xeon).", "melt and quench of the insulator on the channel with PET-MAD, 10 runs (241 atoms): 573 to 3,084 s each on 16 vCPUs (AMD EPYC, Intel Xeon).", "r²SCAN relaxation of the stack in our DFT code, 10 runs (241 atoms): 397 to 1,240 s each on 16 vCPUs (AMD EPYC, Intel Xeon)."]}